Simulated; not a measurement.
{"formula": "CaMgSnF6", "space_group": "P312", "property": "Raman spectrum", "method": {"name": "harmonic modes at Γ, from force constants, Born charges and Raman tensors by perturbation theory in r²SCAN, with Placzek's formula for a powder's areas at 532 nm and 300 K, off resonance", "program": "The DFT code, with our own scripts for the modes, their symmetries and their areas", "known_error": "In our tests on 40 insulators, half of 110 measured Raman lines were met within 1.4%, and nine in ten within 7%; none of those crystals had an imaginary mode at Γ."}, "notes": ["Strongest means of largest area. Widths aren't calculated, and a narrow line may stand taller.", "Stability away from Γ wasn't calculated.", "The values leave out spin–orbit coupling.", "The remaining notes are on the crystal's structure and ground state.", "The gap of a halide in r²SCAN is typically 25 to 35% too narrow, by our tests."], "caution": "Some of these results are doubtful; see the notes after them.", "values": {"lines_allowed_by_symmetry": 11, "strongest_line_cm-1": null, "strongest_line_percent_of_area": null, "strongest_line_efficiency_1e-9_per_cm_per_sr": null, "total_efficiency_1e-9_per_cm_per_sr": null, "lines": [{"frequency_cm-1": 91, "symmetry": "E", "area_percent_of_strongest": null, "kinetic_energy_and_motion": "Sn 50%, F 46%"}, {"frequency_cm-1": 191, "symmetry": "E", "area_percent_of_strongest": null, "kinetic_energy_and_motion": "F 88%"}, {"frequency_cm-1": 204, "symmetry": "E", "area_percent_of_strongest": null, "kinetic_energy_and_motion": "F 76%, Ca 18%; bends MgF₆ groups"}, {"frequency_cm-1": 221, "symmetry": "A1", "area_percent_of_strongest": null, "kinetic_energy_and_motion": "F 100%; bends MgF₆ groups"}, {"frequency_cm-1": 286, "symmetry": "E", "area_percent_of_strongest": null, "kinetic_energy_and_motion": "F 98%"}, {"frequency_cm-1": 306, "symmetry": "E", "area_percent_of_strongest": null, "kinetic_energy_and_motion": "F 64%, Ca 22%; bends MgF₆ groups"}, {"frequency_cm-1": 358, "symmetry": "E", "area_percent_of_strongest": null, "kinetic_energy_and_motion": "F 63%, Ca 32%; bends MgF₆ groups"}, {"frequency_cm-1": 410, "symmetry": "E", "area_percent_of_strongest": null, "kinetic_energy_and_motion": "Mg 68%, F 29%; stretches Mg–F antisymmetrically"}, {"frequency_cm-1": 414, "symmetry": "A1", "area_percent_of_strongest": null, "kinetic_energy_and_motion": "F 100%; stretches Mg–F symmetrically"}], "other_lines_cm-1": [128, 366], "optical_modes_by_where_symmetry_allows_them": {"Raman": "3A1", "infrared": "5A2", "Raman and infrared": "8E"}, "mean_electronic_permittivity": 2.49}, "structure": {"cell": {"a": 5.619, "c": 4.939}, "sites": [["Ca", "1a", 0, 0, 0], ["Mg", "1c", "1/3", "2/3", 0], ["Sn", "1f", "2/3", "1/3", 0.5], ["F", "6l", 0.0376, 0.3654, 0.2215]], "relaxed_in": "r²SCAN", "starting_structure": "a calculated one from the Alexandria database"}, "ground_state": {"method": "r²SCAN", "program": "dft", "energy_above_hull_meV_per_atom": 123, "magnetic_order": "none"}, "notes_on_the_results": {"notes": ["Of the 11 lines, 9 are described in full.", "By the unsettled areas, the line of largest area, at 410 cm⁻¹ and of symmetry E, has an efficiency of 3.77 × 10⁻⁹ per cm and steradian, and 18% of the area of all the transverse lines. Together, they have 20.4 in the same unit.", "The line at 221 cm⁻¹ is 94% as strong as the strongest, so a small error could make them change places.", "No strongest line or area counts as a value, since the structure is unstable as calculated.", "An imaginary frequency means that in r²SCAN the crystal would distort along that vibration. Moving the atoms along the vibration at 46i cm⁻¹ would lower the space group to P3.", "Polar modes are given at their transverse frequencies, with only the Raman area that is scattered near those. Their longitudinal and oblique waves scatter at other frequencies, up to 516 cm⁻¹, and are left out of the lines, the total and the shares.", "An imaginary mode, A2 at 46i cm⁻¹, isn't Raman-active, and so isn't among the lines."]}, "run_times": {"this_property": ["r²SCAN DFPT Γ-point phonons, permittivity and Born charges with their ground state (9 atoms, 80 k-points, 96-point k-mesh for the field's response in a reduced basis): 74 s on 16 vCPUs (AMD EPYC).", "r²SCAN DFPT Raman tensors and χ⁽²⁾ with their ground state (9 atoms, 36 k-points, 6×6×6 k-mesh for the field's response in a reduced basis): 7.1 min on 16 vCPUs (AMD EPYC).", "Together these used 2.2 vCPU-hours."]}}